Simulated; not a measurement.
{"formula": "Sr2YRuO6", "space_group": "P2_1/c", "property": "phonon spectrum", "method": {"name": "harmonic phonons by finite displacements in r²SCAN", "program": "The DFT code for the forces and phonopy 4.13 for the interpolation, with our own scripts for the force constants and sums", "known_error": "In our tests of r²SCAN on magnetic insulators, mostly with a U, the highest optical frequency at Γ, without any longitudinal shift, was typically 1% from the measured one and at worst 35% (17 crystals), and the entropy, which lacks the spins' part, up to 22% too low (4)."}, "notes": ["The force constants are from frozen waves at 8 distinct wavevectors, on a superlattice that is at least 11 Å across.", "The LO–TO splitting is from Born charges and ε∞ found by perturbation theory with PBEsol+U, on the crystal as relaxed in PBEsol+U, with a U of 3.5 eV on Ru, so the longitudinal modes and the highest frequency are less sure than the rest.", "The sums over the modes are given whether or not the crystal survives to each temperature, and leave out anharmonicity, thermal expansion and the spins' part.", "An instability between the calculated wavevectors could be missed, as could a weak one to a uniform strain.", "The Debye temperature is that of a Debye spectrum with the same mean frequency, and can lie far from the usual one, which rests on the sound waves.", "The dispersion's lines are in the reciprocal axes of the conventional cell, and run from Γ up to the wave that doubles the primitive cell. A point with * is interpolated, which is least sure for the lowest branches, and can make a real mode imaginary. At ζ = 0 the longitudinal modes have their shift for that direction.", "Wavevectors q are in the reciprocal axes of the conventional cell.", "The remaining notes are on the crystal's structure and ground state.", "r²SCAN can choose the wrong magnetic order, or give one to a crystal that really has none."], "caution": "The crystal's structure or ground state is in some doubt; see the notes after the results.", "structure": {"cell": {"a": 5.767, "b": 5.808, "c": 9.969, "beta": 124.98}, "sites": [["Sr", "4e", 0.2585, 0.0338, 0.7508], ["Y", "2a", 0, 0, 0], ["Ru", "2d", 0.5, 0, 0.5], ["O", "4e", 0.1944, 0.0176, 0.2667], ["O", "4e", 0.2694, 0.6999, 0.0375], ["O", "4e", 0.3425, 0.2302, 0.0394]], "relaxed_in": "r²SCAN", "starting_structure": "a calculated one from the Materials Project"}, "values": {"has_imaginary_modes": false, "highest_frequency_cm-1": 758, "optical_frequencies_at_gamma_cm-1": [89, 96, 99, 107, 110, 113, 122, 129, 129, 138, 139, 142, 143, 148, 152, 154, 154, 169, 208, 217, 224, 228, 233, 234, 236, 243, 261, 268, 270, 280, 289, 310, 328, 336, 353, 354, 363, 370, 385, 387, 393, 399, 399, 425, 434, 518, 522, 532, 532, 537, 553, 559, 560, 567, 690, 732, 758], "frequencies_at_zone_boundary_cm-1": {"q = (0, 0, 1/2)": [62, 62, 64, 64, 108, 108, 111, 111, 119, 119, 122, 122, 131, 131, 146, 146, 160, 160, 176, 176, 179, 179, 216, 216, 233, 233, 234, 234, 252, 252, 276, 276, 285, 285, 317, 317, 345, 345, 361, 361, 385, 385, 399, 399, 411, 411, 428, 428, 521, 521, 537, 537, 555, 555, 562, 562, 703, 703, 747, 747], "q = (1/2, 0, 0)": [65, 77, 82, 89, 95, 96, 103, 104, 110, 113, 114, 122, 145, 150, 156, 163, 165, 179, 183, 189, 198, 204, 205, 210, 217, 220, 236, 238, 254, 255, 259, 259, 305, 305, 323, 333, 347, 349, 360, 370, 370, 372, 377, 380, 428, 430, 437, 441, 540, 544, 547, 550, 550, 553, 558, 561, 730, 733, 737, 739], "q = (1/2, 1/2, 1/2)": [71, 71, 90, 90, 91, 91, 104, 104, 111, 111, 125, 125, 133, 133, 141, 141, 151, 151, 183, 183, 211, 211, 212, 212, 221, 221, 239, 239, 258, 258, 280, 280, 296, 296, 327, 327, 329, 329, 357, 357, 383, 383, 395, 395, 427, 427, 434, 434, 526, 526, 532, 532, 551, 551, 569, 569, 690, 690, 737, 737], "q = (0, 1/2, 1/2)": [72, 72, 89, 89, 91, 91, 103, 103, 107, 107, 123, 123, 157, 157, 168, 168, 180, 180, 181, 181, 203, 203, 207, 207, 220, 220, 234, 234, 252, 252, 271, 271, 301, 301, 323, 323, 356, 356, 368, 368, 375, 375, 383, 383, 420, 420, 428, 428, 545, 545, 549, 549, 554, 554, 559, 559, 730, 730, 738, 738], "q = (1/2, 0, 1/2)": [80, 80, 82, 82, 99, 99, 101, 101, 110, 110, 130, 130, 131, 131, 154, 154, 167, 167, 182, 182, 191, 191, 210, 210, 221, 221, 237, 237, 257, 257, 277, 277, 288, 288, 333, 333, 356, 356, 357, 357, 364, 364, 382, 382, 431, 431, 440, 440, 535, 535, 542, 542, 550, 550, 565, 565, 720, 720, 739, 739], "q = (1/2, 1/2, 0)": [81, 81, 84, 84, 97, 97, 100, 100, 108, 108, 116, 116, 145, 145, 147, 147, 177, 177, 180, 180, 190, 190, 218, 218, 230, 230, 232, 232, 249, 249, 289, 289, 307, 307, 324, 324, 335, 335, 365, 365, 369, 369, 384, 384, 426, 426, 440, 440, 532, 532, 541, 541, 558, 558, 564, 564, 709, 709, 731, 731], "q = (0, 1/2, 0)": [82, 82, 89, 89, 94, 94, 101, 101, 107, 107, 123, 123, 135, 135, 170, 170, 176, 176, 181, 181, 184, 184, 215, 215, 224, 224, 243, 243, 249, 249, 276, 276, 307, 307, 320, 320, 340, 340, 374, 374, 377, 377, 383, 383, 416, 416, 432, 432, 534, 534, 547, 547, 556, 556, 562, 562, 719, 719, 738, 738]}, "dispersion_cm-1": {"(ζ, 0, 0)": {"ζ = 0": [0, 0, 0, 89, 96, 100, 107, 110, 113, 123, 129, 129, 138, 142, 142, 143, 148, 153, 154, 160, 169, 208, 217, 225, 230, 234, 236, 243, 261, 268, 270, 272, 288, 290, 310, 328, 336, 353, 354, 366, 385, 385, 393, 399, 399, 415, 425, 434, 518, 522, 532, 535, 553, 559, 560, 567, 690, 694, 732, 758], "ζ = 1/4*": [51, 63, 84, 86, 94, 100, 100, 108, 118, 118, 121, 131, 137, 144, 145, 151, 155, 164, 166, 174, 181, 188, 207, 222, 233, 235, 236, 237, 253, 263, 269, 279, 290, 299, 321, 324, 345, 348, 357, 363, 375, 378, 386, 388, 414, 428, 432, 438, 527, 527, 541, 542, 555, 557, 559, 566, 707, 708, 735, 755], "ζ = 1/2": [65, 77, 82, 89, 95, 96, 103, 104, 110, 113, 114, 122, 145, 150, 156, 163, 165, 179, 183, 189, 198, 204, 205, 210, 217, 220, 236, 238, 254, 255, 259, 259, 305, 305, 323, 333, 347, 349, 360, 370, 370, 372, 377, 380, 428, 430, 437, 441, 540, 544, 547, 550, 550, 553, 558, 561, 730, 733, 737, 739]}, "(0, ζ, 0)": {"ζ = 0": [0, 0, 0, 89, 96, 99, 108, 110, 113, 122, 129, 130, 138, 139, 142, 147, 148, 152, 153, 161, 169, 214, 217, 224, 228, 233, 235, 243, 261, 263, 268, 276, 280, 289, 319, 328, 336, 354, 363, 370, 385, 387, 389, 393, 399, 403, 425, 435, 518, 532, 532, 537, 553, 559, 560, 567, 690, 692, 732, 758], "ζ = 1/4*": [48, 54, 78, 93, 95, 99, 105, 107, 114, 117, 122, 130, 133, 138, 149, 150, 158, 162, 165, 171, 178, 200, 220, 223, 224, 233, 238, 241, 252, 265, 270, 285, 286, 302, 316, 325, 332, 355, 363, 370, 376, 387, 389, 395, 400, 408, 431, 434, 529, 534, 537, 542, 546, 560, 563, 567, 701, 704, 730, 757], "ζ = 1/2": [82, 82, 89, 89, 94, 94, 101, 101, 107, 107, 123, 123, 135, 135, 170, 170, 176, 176, 181, 181, 184, 184, 215, 215, 224, 224, 243, 243, 249, 249, 276, 276, 307, 307, 320, 320, 340, 340, 374, 374, 377, 377, 383, 383, 416, 416, 432, 432, 534, 534, 547, 547, 556, 556, 562, 562, 719, 719, 738, 738]}, "(0, 0, ζ)": {"ζ = 0": [0, 0, 0, 89, 96, 99, 107, 110, 113, 125, 129, 129, 138, 142, 143, 148, 151, 153, 153, 154, 169, 208, 217, 225, 228, 234, 236, 243, 261, 268, 270, 276, 281, 293, 310, 328, 336, 353, 354, 369, 385, 386, 393, 399, 399, 406, 425, 434, 519, 522, 532, 537, 553, 559, 560, 567, 690, 690, 732, 758], "ζ = 1/4*": [33, 35, 69, 83, 84, 103, 107, 110, 113, 123, 128, 129, 135, 140, 142, 150, 152, 158, 160, 169, 176, 199, 200, 229, 231, 233, 235, 238, 253, 269, 272, 277, 280, 290, 312, 324, 339, 351, 356, 367, 385, 385, 398, 399, 399, 414, 421, 435, 520, 522, 535, 537, 552, 559, 560, 565, 696, 697, 736, 756], "ζ = 1/2": [62, 62, 64, 64, 108, 108, 111, 111, 119, 119, 122, 122, 131, 131, 146, 146, 160, 160, 176, 176, 179, 179, 216, 216, 233, 233, 234, 234, 252, 252, 276, 276, 285, 285, 317, 317, 345, 345, 361, 361, 385, 385, 399, 399, 411, 411, 428, 428, 521, 521, 537, 537, 555, 555, 562, 562, 703, 703, 747, 747]}}, "density_of_states": {"bin_width_cm-1": 40, "percent_of_modes": [0, 3, 14, 9, 10, 9, 6, 5, 7, 9, 6, 0, 0, 10, 3, 0, 0, 3, 4]}, "mean_frequency_cm-1": 307, "mean_frequency_by_element_cm-1": {"Sr": 125, "Y": 206, "Ru": 270, "O": 391}, "debye_temperature_of_the_mean_frequency_K": 589, "widest_gap_cm-1": 119, "branch_groups": [{"branches": 48, "range_cm-1": [0, 442], "kinetic_energy_percent": {"O": 51, "Sr": 25, "Y": 12, "Ru": 11}}, {"branches": 8, "range_cm-1": [518, 571], "kinetic_energy_percent": {"O": 94}}, {"branches": 4, "range_cm-1": [690, 758], "kinetic_energy_percent": {"O": 96}}], "zero_point_energy_meV_per_atom": 57.1, "vibrational_free_energy_meV_per_atom": {"50 K": 57, "100 K": 55, "200 K": 44, "298 K": 24, "600 K": -73, "1000 K": -259}, "vibrational_entropy_J_per_K_mol_atoms": {"50 K": 1.6, "100 K": 6.1, "200 K": 15.3, "298 K": 22.7, "600 K": 38.2, "1000 K": 50.5}, "isochoric_heat_capacity_J_per_K_mol_atoms": {"50 K": 3.8, "100 K": 9.6, "200 K": 16.8, "298 K": 20.3, "600 K": 23.5, "1000 K": 24.4}, "isochoric_specific_heat_at_298_K_J_per_g_K": 0.439, "mean_on_site_force_constant_N_per_m": {"Sr": 98, "Y": 260, "Ru": 560, "O": 173}, "rms_displacement_along_one_axis_at_298_K_Å": {"Sr": 0.088, "Y": 0.062, "Ru": 0.053, "O": 0.09}, "rms_displacement_along_one_axis_at_0_K_Å": {"Sr": 0.042, "Y": 0.033, "Ru": 0.029, "O": 0.059}, "rms_displacement_by_axis_at_298_K_Å": {"Sr": {"a": 0.087, "b": 0.089, "c": 0.088}, "Y": {"a": 0.062, "b": 0.062, "c": 0.064}, "Ru": {"a": 0.053, "b": 0.053, "c": 0.054}, "O": {"a": 0.088, "b": 0.091, "c": 0.09}}}, "ground_state": {"method": "r²SCAN", "program": "dft", "energy_above_hull_meV_per_atom": 0, "magnetic_order": "antiferromagnetic"}, "notes_on_the_results": {"notes": ["The optical frequencies at Γ are without the shift of the longitudinal modes, which takes none above the highest.", "The zone's boundary is listed only where a wave doubles the cell. The softest mode there has 45% of its kinetic energy on Sr, 20% on Y, 19% on O and 16% on Ru, and moves the atoms mostly along a.", "The forces are those of its calculated antiferromagnetic order at 0 K.", "The remaining notes are on the crystal's structure and ground state.", "Without a U, the gap in r²SCAN of a compound with moments on an open d shell can be several times too narrow.", "The ground state leaves out spin–orbit coupling, which is strong on Ru, and can change or remove the moments, and with them the order and any gap."]}, "run_times": {"this_property": ["r²SCAN single point, 145 runs (spin-polarised): from 23 s (20 atoms, 96 k-points) to 1.9 min (40 atoms, 48 k-points) on 16 vCPUs, summing to 2.5 h.", "PBEsol+U single point (20 atoms, 36 k-points, spin-polarised): 26 s on 4 vCPUs (Intel Xeon).", "PBEsol+U single point (20 atoms, 150 k-points, spin-polarised): 24 s on 16 vCPUs (AMD EPYC).", "PBEsol+U relaxation (20 atoms, 36 k-points, spin-polarised, 5 steps): 13 s on 16 vCPUs (AMD EPYC).", "PBEsol+U single point with band energies, 2 runs (20 atoms, 150 k-points, spin-polarised): 27 s (bands at 29 k-points) and 35 s (bands at 147 k-points) on 16 vCPUs (AMD EPYC).", "PBEsol+U DFPT permittivity and Born charges with their ground state (20 atoms, 96 k-points, 384-point k-mesh for the field's response in a reduced basis, spin-polarised): 6.8 min on 32 vCPUs (AMD EPYC).", "phonopy, phonon spectrum and thermal properties from given force constants (20 atoms): 13 s on 4 vCPUs (Intel Xeon).", "phonopy, phonon density of states from given force constants (20 atoms): 4 s on 4 vCPUs (Intel Xeon).", "phonopy, phonon dispersion from given force constants (20 atoms): 2 s on 4 vCPUs (Intel Xeon).", "Together these used 44 vCPU-hours."]}}